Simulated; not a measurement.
{"material": "amorphous As₈Se₉₂", "family": "selector and phase-change alloys", "design": {"base": "Se", "second": "As", "second_percent": 8, "third": null, "third_percent": 0, "fourth": null, "fourth_percent": 0}, "nominal_atomic_percent": {"As": 8.0, "Se": 92.0}, "method": "A learned potential (a NEP) cooled 6 melts of about 100 atoms (starting temperature 1200 K) at 0.7 K/ps, under 0.3 GPa, and another, PET-MAD, annealed them. r²SCAN+rVV10 then relaxed each glass's atoms and volume at 0 K. The melts were cooled under a load, which was chosen to bring six trial glasses near their measured densities. So fast a quench leaves more disorder than a real glass has, and the composition may really crystallise or unmix. VASP then calculated the cells in r²SCAN+rVV10 at one k-point, without spin. A cell counts as relaxed if no force is over 0.15 eV/Å. A learned potential proposes how the ions follow a strain or a field, and directions in which it slides are pinned. That can leave one cell's modulus a fifth too high. The moduli are Voigt's averages, an upper bound. Neighbours are counted within 0.4 Å of the sum of their covalent radii but not across four-membered rings, and their means are over the atoms. The mean bond length averages each kind of bond's median. The formation energy is from the elements' crystals and molecules, whose runs had their own cutoff and k-meshes, with no correction. The electrons' responses are plain r²SCAN's. The spectrum is of independent electrons on a finer mesh, with the empty bands raised by HSE06's shift. Tauc's line is fitted where α is 100,000 to 400,000 per cm. The index is at 1550 nm, from that spectrum alone. The index leaves out the defects' absorption, below the Tauc gap or under 0.25 eV in r²SCAN. A nearly gapless cell's index can be a fifth from the others'.", "check_against_measurements": {"summary": "Against measurements on chalcogenide films and glasses, this method's mean error, and its root-mean-square error in a change, were: density 3% low and 4% (32 cases, and 1 with no value); Young's modulus 14% low and 20% (32 cases); index 7% high and 11% (18 cases); dielectric constant κ 4% high and 24% (8 cases, and 2 with no value); Tauc gap 22% low and 29% (27 cases). Over amorphous materials of all sorts, they were 1% high and 2% for 50 bond lengths, and 1% high and 13% for 53 coordination numbers. Between like materials the Tauc gap did no better than predicting no change. There were too few cases to judge dielectric constant κ. No formation energy or thermal conductivity was compared.", "properties": {"density": {"bar": "met", "least_change_taken_as_resolved": "10%"}, "Young's modulus": {"bar": "missed, with an error in a change of 20%, against a bar of 13% and 44% for predicting no change", "least_change_taken_as_resolved": "22%"}, "refractive index": {"bar": "missed, with an error in a change of 11%, against a bar of 3.5% and 22% for predicting no change", "least_change_taken_as_resolved": "13%"}, "mean bond length": {"bar": "missed, with an error in a change of 2.7% among films, against a bar of 2% and 22% for predicting no change", "least_change_taken_as_resolved": "4%"}, "mean coordination number": {"bar": "missed, with an error in a change of 13% (15% among films), against a bar of 10% and 69% for predicting no change", "least_change_taken_as_resolved": "17%"}}, "failed": {"Tauc gap, between like materials": "an error in a change of 29%, against a bar of 9% and 24% for predicting no change"}}, "remarks": ["Tauc's line is fitted to the cells' mean r²SCAN spectrum of independent electrons, raised by that much, where α is 100,000 to 400,000 cm⁻¹."], "density_g_per_cm3": {"mean": 4.208, "standard_error": 0.032, "cells": 6}, "youngs_modulus_gpa": {"mean": 11.458, "standard_error": 0.806, "cells": 6}, "refractive_index": {"mean": 2.651, "standard_error": 0.018, "cells": 4}, "static_dielectric_constant": {"mean": 9.145, "standard_error": 0.67, "cells": 4}, "tauc_gap_ev": {"mean": 1.482, "standard_error": 0.031, "cells": 4}, "mean_coordination": {"mean": 2.08, "standard_error": 0.005, "cells": 6}, "mean_bond_length_angstrom": {"mean": 2.371, "standard_error": 0.002, "cells": 6}, "formation_energy_ev_per_atom": {"mean": 0.068, "standard_error": 0.002, "cells": 6}, "reuss_lower_bound_on_youngs_modulus_gpa": 10.531, "neighbours": {"As": {"Se": {"number": 3.021, "median_distance_angstrom": 2.423}}, "Se": {"As": {"number": 0.263, "median_distance_angstrom": 2.423}, "Se": {"number": 1.736, "median_distance_angstrom": 2.355}}}, "spectrum": {"note": "Near and below the gap it includes the defect states that so fast a quench leaves.", "photon_energy_ev": [0.5, 1.0, 1.5, 2.0, 2.5, 3.0, 3.5, 4.0, 4.5], "epsilon_2": [0.0, 0.0, 0.094, 1.493, 4.83, 6.735, 7.799, 8.262, 7.792]}, "notes_on_the_results": {"remarks": ["HSE06's highest filled and lowest empty levels at Γ, which may be a defect's, lie 1.63, 1.39, 1.90, 1.74 eV apart in the cells. It puts the six levels on each side of the gap 0.58 eV further apart, on average, than r²SCAN does.", "The cells' own indices are 2.620, 2.693, 2.623, 2.666, and those cells' mean density is 4.188 g/cm³."]}, "run_times": ["melt and quench on a learned NEP in LAMMPS, and an anneal on PET-MAD-S 1.6, 6 runs (100 atoms): 980 to 1,199 s each on 4 vCPUs (AMD EPYC, Intel Xeon).", "r²SCAN+rVV10 relaxation in VASP, 6 runs (100 atoms): 389 to 2,600 s each on 16 vCPUs (AMD EPYC, Intel Xeon).", "r²SCAN response to a field in VASP, 4 runs (100 atoms): 1,420 to 2,636 s each on 16 vCPUs (AMD EPYC, Intel Xeon).", "r²SCAN+rVV10 force constants in VASP, 4 runs (100 atoms): 351 to 512 s each on 16 vCPUs (AMD EPYC).", "r²SCAN+rVV10 elastic constants in VASP, 6 runs (100 atoms): 729 to 1,267 s each on 16 vCPUs (AMD EPYC).", "HSE06 levels in VASP, 4 runs (100 atoms): 146 to 219 s each on 16 vCPUs (AMD EPYC).", "r²SCAN optical spectrum in VASP, 4 runs (100 atoms): 452 to 950 s each on 16 vCPUs (AMD EPYC, Intel Xeon)."]}